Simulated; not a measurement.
{"material": "amorphous SiO₂/largely crystalline HfO₂ with an oxide layer of 75% Ag and 25% Mg", "family": "dipole layers between amorphous silica and largely crystalline hafnia", "design": {"dopant": "Mg", "codopant": "Ag", "share": 75}, "added_cations_1e14_per_cm2": {"Ag": 5.44, "Mg": 1.81}, "method": "Learned potentials made this structure. NEP89 quenched the two films, and PET-MAD relaxed them, and then, with every mass set to 25 u, melted the middle of the stack at 5000 K, held it at 3200 K for 4.5 ps, cooled it to 1400 K in 9 ps and then to 100 K, and relaxed it. r²SCAN at 500 eV (PAW, Γ point, dipole correction) then relaxed it for up to 12 steps, towards 0.12 eV/Å. Atoms tagged 0 stayed where the potentials put them, and those tagged 2 moved as one body. The undoped stacks' and crystalline oxides' values were calculated beforehand in the DFT code, with the same PAW files. A threshold shift is the vacuum step of a blank, which is the same stack with a layer of HfO₂, less this stack's.", "check_against_measurements": "This method missed its check: for six elements, differences between mean shifts were 0.32 V off, where 0.25 was allowed and predicting no change gives 0.44. That supports a large change's direction, and not its size. The other quantities are unchecked. No measured shift was compared for Ag.", "limits": "There is no silicon channel, gate metal or fixed charge, and the layer was put at the interface by hand. The potentials have no explicit long-range electrostatics. PET-MAD's energies favour large dipoles more than r²SCAN's do, so it probably exaggerates differences between layers. The slab's free faces can set its gap. The melt's height is fixed by an assumed volume for each oxide, which the added thickness mostly repeats.", "note": "This is one small glass. Its step scatters from glass to glass by 0.6 to 1.2 V, depending on the layer, so only the mean of many is a prediction. A state's shares are as the DFT code divides it among the atoms, and another division would give other shares.", "zero_of_the_shifts": "The blank only adds HfO₂ to HfO₂, which should shift nothing, yet its vacuum step lies 0.26 ± 0.05 V from that of the stack with no layer, for an unknown cause. So the zero of these shifts is unsure by about that much, and those from the blank were mostly more negative than the measured ones.", "threshold_shift_of_all_cells_V": {"mean": -0.831, "standard_error": 0.078, "cells": 123, "mean_from_the_stack_with_no_layer": -0.569}, "r2SCAN": {"vacuum_step_hafnia_less_silica_eV": 0.647, "slab_gap_eV": 2.27, "highest_filled_state_shares": {"O": 0.54, "Si": 0.0, "Hf": 0.02, "Ag": 0.43, "Mg": 0.0}, "lowest_empty_state_shares": {"O": 0.5, "Si": 0.1, "Hf": 0.01, "Ag": 0.38, "Mg": 0.0}, "threshold_shift_V": -2.472, "largest_force_left_eV_per_angstrom": 0.084, "dopants": {"Ag": {"effective_coordination_number": 2.68, "oxygen_bond_angstrom": 2.24, "share_of_its_oxygens_on_Si": 0.46, "share_of_its_oxygens_on_Hf": 0.54}, "Mg": {"effective_coordination_number": 4.23, "oxygen_bond_angstrom": 2.035, "share_of_its_oxygens_on_Si": 0.25, "share_of_its_oxygens_on_Hf": 0.75}}, "Si_O_Si_bridges": 46, "oxygens_on_one_Si": 4, "O_O_bonds": 0}, "structure_from_the_learned_potentials": {"cell_angstrom": [10.5, 10.5, 28.0], "elements": "O Si O O O O O O Si Si O O O Si O O O Si O O Si O O O Si Si O Si Si Si Si O O O O O O Si Si O Si O Si O O O O O Si Si O O O Si O O O Si O O Si O Si O O Si Si O O O O O Hf O O O Hf O O O O O O O O O Hf O Hf O O O O O O O Hf O O O O O Hf O Hf O O O Hf O Hf Hf Hf O O O Hf O Hf Hf O O O Hf Hf O Hf O Hf O O Hf O O O Hf O Hf Hf Hf O Hf O O Ag Ag Ag Mg O O O O Ag O Mg Ag Ag", "tags": "1100001100011111010100011011000110001000100101011100010010010101011010002121112222112222121221221112211112122222121211112112212221221111121221111111111111111", "positions_angstrom": [[9.529, 3.694, 11.992], [0.744, 1.196, 9.155], [7.84, 9.416, 5.568], [8.157, 5.403, 7.357], [1.144, 0.239, 5.814], [3.814, 4.537, 5.555], [6.362, 8.932, 10.467], [6.777, 0.846, 9.574], [5.002, 1.686, 6.09], [2.759, 5.348, 6.518], [5.724, 2.92, 5.344], [3.539, 1.914, 11.427], [4.321, 10.341, 9.875], [3.163, 0.418, 10.886], [7.41, 5.144, 11.541], [5.784, 7.054, 12.169], [7.448, 3.324, 8.866], [9.027, 5.11, 11.281], [1.737, 1.59, 7.937], [2.664, 10.127, 12.229], [8.158, 5.497, 5.73], [0.932, 2.723, 5.616], [3.029, 6.828, 5.936], [9.304, 5.014, 9.692], [9.66, 8.062, 11.568], [9.995, 9.21, 8.62], [9.774, 8.442, 10.001], [0.4, 2.743, 11.698], [6.322, 9.556, 6.134], [4.019, 7.942, 6.552], [8.679, 4.283, 8.407], [5.35, 5.763, 9.875], [9.855, 6.425, 11.773], [1.177, 5.092, 6.416], [6.14, 9.698, 7.752], [0.122, 8.522, 5.572], [0.451, 1.288, 12.462], [4.744, 5.787, 8.414], [5.435, 4.437, 5.799], [9.903, 0.354, 8.67], [5.833, 5.613, 11.434], [5.652, 0.36, 5.474], [0.051, 3.935, 6.194], [4.799, 4.501, 12.047], [9.838, 3.474, 7.589], [5.382, 2.939, 10.172], [8.956, 8.503, 7.608], [1.753, 0.336, 10.071], [1.131, 10.286, 12.835], [6.252, 2.263, 9.003], [4.578, 7.365, 7.988], [5.369, 8.294, 5.72], [9.338, 4.465, 5.24], [6.584, 8.517, 12.054], [8.583, 6.984, 5.329], [2.973, 9.179, 6.461], [0.285, 2.45, 10.077], [1.333, 9.26, 6.418], [5.412, 1.902, 7.635], [1.6, 3.763, 11.969], [9.041, 8.372, 5.986], [6.178, 9.45, 13.299], [1.845, 1.586, 6.317], [8.189, 8.298, 12.143], [5.596, 4.886, 7.361], [4.884, 2.829, 11.739], [5.87, 10.01, 9.37], [3.397, 1.702, 5.907], [0.241, 9.014, 12.282], [3.217, 5.222, 8.1], [0.969, 8.95, 7.975], [6.674, 5.241, 5.1], [6.388, 7.644, 22.474], [1.174, 10.087, 14.414], [10.344, 5.906, 22.847], [1.198, 6.076, 18.495], [7.935, 9.342, 17.43], [6.498, 2.338, 18.794], [2.286, 9.402, 22.894], [5.091, 9.393, 22.843], [2.605, 4.146, 21.07], [10.385, 4.157, 20.884], [3.986, 9.389, 19.248], [9.172, 4.173, 17.265], [2.287, 5.896, 22.888], [7.86, 0.647, 21.083], [6.386, 0.645, 22.47], [7.532, 9.398, 22.9], [0.087, 4.165, 18.713], [10.391, 0.649, 20.887], [3.901, 0.629, 17.307], [10.336, 2.409, 22.838], [2.61, 0.647, 21.079], [8.451, 9.539, 15.475], [5.141, 7.639, 20.885], [7.863, 7.652, 21.089], [2.594, 9.492, 17.686], [4.03, 3.947, 17.102], [5.702, 2.254, 12.969], [5.134, 4.143, 20.877], [2.28, 2.401, 22.889], [2.601, 6.061, 15.316], [5.4, 0.562, 18.696], [1.302, 9.472, 19.215], [2.66, 2.344, 17.692], [10.393, 7.663, 20.894], [1.401, 0.731, 17.184], [7.857, 4.153, 21.077], [3.725, 5.896, 21.36], [7.528, 2.398, 22.889], [8.975, 5.902, 21.373], [1.137, 4.15, 22.467], [2.764, 5.664, 17.23], [5.14, 0.64, 20.882], [0.899, 8.576, 16.93], [5.09, 5.889, 22.839], [5.22, 7.6, 18.713], [9.263, 0.682, 17.264], [0.063, 7.772, 18.694], [7.902, 5.852, 17.693], [5.086, 2.397, 22.836], [7.64, 2.123, 15.313], [6.685, 4.247, 17.104], [1.143, 7.652, 22.477], [1.137, 0.65, 22.472], [6.527, 7.46, 17.057], [3.726, 9.397, 21.366], [7.532, 5.894, 22.898], [8.97, 2.402, 21.364], [6.447, 9.283, 18.911], [10.342, 9.41, 22.858], [3.721, 2.397, 21.359], [3.993, 2.419, 19.234], [6.491, 5.888, 19.1], [9.214, 9.442, 19.167], [7.928, 2.398, 17.286], [9.243, 2.422, 19.182], [6.383, 4.146, 22.465], [0.064, 0.72, 18.827], [8.979, 9.402, 21.378], [2.611, 7.649, 21.082], [5.367, 4.109, 18.719], [1.274, 2.41, 19.145], [9.257, 5.848, 19.266], [2.131, 4.924, 13.669], [7.871, 3.068, 13.412], [5.419, 3.264, 15.136], [7.102, 0.287, 14.796], [3.631, 7.692, 17.347], [3.973, 5.774, 19.084], [9.041, 7.534, 17.373], [1.503, 3.963, 17.177], [6.046, 8.1, 15.059], [6.647, 0.47, 17.028], [10.383, 10.079, 15.865], [1.97, 8.009, 14.756], [2.384, 4.385, 10.045]]}, "structure_after_r2SCAN": {"cell_angstrom": [10.5, 10.5, 28.0], "elements": "O Si O O O O O O Si Si O O O Si O O O Si O O Si O O O Si Si O Si Si Si Si O O O O O O Si Si O Si O Si O O O O O Si Si O O O Si O O O Si O O Si O Si O O Si Si O O O O O Hf O O O Hf O O O O O O O O O Hf O Hf O O O O O O O Hf O O O O O Hf O Hf O O O Hf O Hf Hf Hf O O O Hf O Hf Hf O O O Hf Hf O Hf O Hf O O Hf O O O Hf O Hf Hf Hf O Hf O O Ag Ag Ag Mg O O O O Ag O Mg Ag Ag", "tags": "1100001100011111010100011011000110001000100101011100010010010101011010002121112222112222121221221112211112122222121211112112212221221111121221111111111111111", "positions_angstrom": [[9.525, 3.692, 11.95], [0.729, 1.196, 9.141], [7.84, 9.416, 5.568], [8.157, 5.403, 7.357], [1.144, 0.239, 5.814], [3.814, 4.537, 5.555], [6.264, 8.879, 10.439], [6.754, 0.837, 9.586], [5.002, 1.686, 6.09], [2.759, 5.348, 6.518], [5.724, 2.92, 5.344], [3.506, 1.886, 11.366], [4.282, 10.343, 9.792], [3.142, 0.395, 10.833], [7.375, 5.092, 11.487], [5.74, 6.979, 12.158], [7.448, 3.324, 8.866], [8.984, 5.108, 11.268], [1.737, 1.59, 7.937], [2.648, 10.06, 12.14], [8.158, 5.497, 5.73], [0.932, 2.723, 5.616], [3.029, 6.828, 5.936], [9.306, 5.02, 9.682], [9.561, 8.08, 11.553], [9.995, 9.21, 8.62], [9.72, 8.428, 9.977], [0.377, 2.722, 11.639], [6.322, 9.556, 6.134], [4.019, 7.942, 6.552], [8.679, 4.283, 8.407], [5.336, 5.75, 9.866], [9.756, 6.447, 11.771], [1.177, 5.092, 6.416], [6.14, 9.698, 7.752], [0.122, 8.522, 5.572], [0.466, 1.273, 12.395], [4.744, 5.787, 8.414], [5.435, 4.437, 5.799], [9.903, 0.354, 8.67], [5.804, 5.55, 11.424], [5.652, 0.36, 5.474], [0.051, 3.935, 6.194], [4.763, 4.437, 12.002], [9.838, 3.474, 7.589], [5.301, 2.952, 10.072], [8.956, 8.503, 7.608], [1.721, 0.317, 10.036], [1.123, 10.255, 12.754], [6.25, 2.257, 8.996], [4.578, 7.365, 7.988], [5.369, 8.294, 5.72], [9.338, 4.465, 5.24], [6.468, 8.469, 12.041], [8.583, 6.984, 5.329], [2.973, 9.179, 6.461], [0.22, 2.442, 10.027], [1.333, 9.26, 6.418], [5.412, 1.902, 7.635], [1.592, 3.727, 11.837], [9.041, 8.372, 5.986], [5.932, 9.362, 13.243], [1.845, 1.586, 6.317], [8.09, 8.354, 12.103], [5.596, 4.886, 7.361], [4.873, 2.78, 11.658], [5.843, 10.0, 9.368], [3.397, 1.702, 5.907], [0.168, 9.034, 12.211], [3.217, 5.222, 8.1], [0.969, 8.95, 7.975], [6.674, 5.241, 5.1], [6.221, 7.379, 22.132], [1.197, 10.016, 14.313], [10.178, 5.64, 22.505], [1.062, 5.818, 18.178], [7.76, 8.997, 17.084], [6.337, 2.051, 18.453], [2.12, 9.136, 22.552], [4.924, 9.128, 22.502], [2.438, 3.881, 20.728], [10.219, 3.892, 20.542], [3.827, 9.137, 18.908], [9.038, 3.908, 16.924], [2.12, 5.63, 22.546], [7.694, 0.382, 20.741], [6.22, 0.379, 22.128], [7.366, 9.132, 22.558], [-0.054, 3.925, 18.374], [10.225, 0.383, 20.545], [3.735, 0.378, 16.959], [10.17, 2.143, 22.496], [2.444, 0.381, 20.737], [8.342, 9.284, 15.177], [4.975, 7.373, 20.544], [7.697, 7.386, 20.748], [2.438, 9.251, 17.368], [3.889, 3.693, 16.777], [5.775, 2.148, 12.774], [4.967, 3.878, 20.536], [2.114, 2.135, 22.547], [2.732, 5.968, 15.039], [5.233, 0.287, 18.353], [1.138, 9.199, 18.885], [2.499, 2.091, 17.353], [10.227, 7.397, 20.552], [1.238, 0.466, 16.896], [7.691, 3.887, 20.735], [3.558, 5.63, 21.019], [7.361, 2.132, 22.547], [8.809, 5.636, 21.032], [0.97, 3.884, 22.125], [2.647, 5.408, 16.946], [4.973, 0.375, 20.541], [0.784, 8.283, 16.59], [4.923, 5.624, 22.497], [5.114, 7.364, 18.406], [9.107, 0.448, 16.955], [-0.091, 7.505, 18.363], [7.748, 5.596, 17.361], [4.919, 2.131, 22.494], [7.498, 1.856, 15.066], [6.54, 3.986, 16.793], [0.976, 7.386, 22.135], [0.971, 0.385, 22.13], [6.414, 7.255, 16.748], [3.56, 9.132, 21.024], [7.366, 5.629, 22.556], [8.804, 2.136, 21.022], [6.303, 9.036, 18.628], [10.176, 9.144, 22.516], [3.554, 2.132, 21.018], [3.831, 2.161, 18.887], [6.337, 5.628, 18.769], [9.054, 9.157, 18.803], [7.814, 2.141, 17.031], [9.081, 2.176, 18.852], [6.216, 3.88, 22.124], [-0.099, 0.46, 18.505], [8.813, 9.136, 21.036], [2.445, 7.384, 20.74], [5.218, 3.839, 18.396], [1.109, 2.174, 18.792], [9.104, 5.586, 18.92], [2.169, 4.813, 13.495], [8.245, 2.85, 13.474], [5.327, 3.084, 14.858], [6.915, 0.02, 14.62], [3.566, 7.483, 16.987], [3.815, 5.527, 18.723], [8.93, 7.234, 17.004], [1.368, 3.737, 16.821], [4.955, 7.932, 14.967], [6.45, 0.127, 16.669], [10.237, 9.823, 15.602], [2.053, 7.923, 14.502], [2.372, 4.396, 9.987]]}, "run_times": ["melt and quench of 2 cells with the learned potential PET-MAD, 64 runs (157 atoms): 2,581 to 6,597 s each on 4 vCPUs (AMD EPYC, Intel Xeon).", "r²SCAN relaxation, 125 runs (157 atoms): 120 to 1,118 s each on 16 vCPUs (AMD EPYC, Intel Xeon).", "HSE06 single point, 4 runs (157 atoms): 373 to 488 s each on 16 vCPUs (AMD EPYC)."]}